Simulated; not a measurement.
{"formula": "CaSn2", "space_group": "Cmmm", "property": "plasma frequency and Fermi velocity", "method": {"name": "r²SCAN", "program": "The DFT code and BoltzTraP2 26.3.1", "known_error": "In our tests on 28 metals, its plasma frequencies missed the measured ones by 13% in the median and were mostly too high, most of all in the magnets Fe and FeSn, at 1.7 and 2.6 times the measured."}, "notes": ["BoltzTraP2 interpolated the bands from 3668 irreducible k-points. The sums over the Fermi surface are at 300 K, without spin–orbit coupling. The plasma frequency is Drude's, unscreened. All electrons are taken to have one mean free path λ, which isn't calculated. Correlations that make electrons heavier are left out."], "values": {"plasma_frequency_eV": 5.54, "rms_fermi_velocity_1e5_m_per_s": 9.41, "resistivity_times_mean_free_path_1e-16_ohm_m2": 16.1, "lowest_plasma_frequency_eV": 4.59, "highest_plasma_frequency_eV": 6.6, "resistivity_times_mean_free_path_along_best_axis_1e-16_ohm_m2": 11.8, "resistivity_times_mean_free_path_along_worst_axis_1e-16_ohm_m2": 21.3}, "structure": {"cell": {"a": 4.746, "b": 14.443, "c": 4.737}, "sites": [["Ca", "4i", 0, 0.3471, 0], ["Sn", "2a", 0, 0, 0], ["Sn", "2c", 0.5, 0, 0.5], ["Sn", "4j", 0, 0.1734, 0.5]], "relaxed_in": "r²SCAN", "starting_structure": "a calculated one from the Alexandria database"}, "ground_state": {"method": "r²SCAN", "program": "dft", "energy_above_hull_meV_per_atom": 100, "magnetic_order": "none"}, "notes_on_the_results": {"notes": ["The plasma frequency is 6.60 eV along a, 5.22 along b and 4.59 along c, with a root mean square of 5.54. On their own k-mesh, these sums have 0.36 states per eV and atom at the Fermi level.", "The resistivity times λ is 11.8 × 10⁻¹⁶ Ω m² along a, 18.6 along b and 21.3 along c, with a harmonic mean of 16.1.", "The remaining notes are on the crystal's structure and ground state.", "The crystal lies 100 meV per atom above another structure of this formula, one built by analogy with a form of CaGe₂, in space group R-3m."]}, "run_times": {"this_property": ["r²SCAN single point with band energies (6 atoms, 270 k-points, bands at 99 k-points): 15 s on 4 vCPUs (Intel Xeon).", "r²SCAN single point with band energies, 9 runs (6 atoms, 270 k-points): from 5 s (bands at 228 k-points) to 30 s (bands at 1,834 k-points) on 16 vCPUs, summing to 2.0 min.", "BoltzTraP2, band interpolation and Boltzmann transport, 4 runs (6 atoms, 4 bands): from 10 s (99 irreducible k-points) to 20 s (1,400 irreducible k-points) on 4 vCPUs (AMD EPYC), summing to 54 s.", "BoltzTraP2, band interpolation and Boltzmann transport (6 atoms, 4 bands, 3,668 irreducible k-points): 43 s on 32 vCPUs (Intel Xeon).", "Together these used 60 vCPU-minutes."]}}